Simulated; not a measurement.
{"formula": "Pt2Ge", "space_group": "P-62m", "property": "relaxed structure and ground state", "method": {"name": "vdW-DF2", "program": "VASP 6.6.1", "in_general": "The crystal is relaxed with density functional theory in VASP, a plane-wave PAW code, using vdW-DF2, a nonlocal van der Waals functional, with spin. DFT starts from a learned potential's guess (PET-MAD or PET-OMat) where that lies near the starting structure, and from the starting structure too where the guess goes far. A few collinear magnetic orders are tried wherever a moment survives, and the relaxation keeps the starting symmetry unless such an order lowers it. All this is at 0 K, for perfectly ordered crystals, without zero-point energy, spin–orbit coupling or a Hubbard U. VASP gives the energies, forces and stresses, and our own optimiser moves the atoms and the cell, with the stress corrected for the finite cutoff."}, "values": {"volume_Å3_per_atom": 18.02, "density_g_per_cm3": 14.22, "formation_energy_eV_per_atom": -0.205, "band_gap_eV": 0.0, "magnetic_order": "none"}, "structure": {"cell": {"a": 7.084, "c": 3.73}, "sites": [["Pt", "3f", 0.3605, 0, 0], ["Pt", "3g", 0.6994, 0, 0.5], ["Ge", "1a", 0, 0, 0], ["Ge", "2d", "1/3", "2/3", 0.5]], "relaxed_in": "vdW-DF2", "starting_structure": "a calculated one from the Materials Project", "before_relaxation": {"space_group": "P-62m", "cell": {"a": 6.744, "c": 3.541}, "sites": [["Pt", "3f", 0.3782, 0, 0], ["Pt", "3g", 0.7169, 0, 0.5], ["Ge", "1a", 0, 0, 0], ["Ge", "2d", "1/3", "2/3", 0.5]]}}, "notes_on_the_results": {"notes": ["Relaxed Pt₂Ge: space group P-62m, 9 atoms in the primitive cell, 18.02 Å³ per atom, 14.22 g/cm³", "Neighbours: Pt1 has 5 Ge (1 at 2.55 and 4 at 2.94 Å) and 6 Pt (4 at 3.02 and 2 at 3.04 Å). Pt2 has 4 Ge (2 at 2.49 and 2 at 2.83 Å, the nearest two 111° apart) and 6 Pt (4 at 3.02 and 2 at 3.04 Å). Ge1 has 9 Pt (3 at 2.55 and 6 at 2.83 Å). Ge2 has 9 Pt (3 at 2.49 and 6 at 2.94 Å). The shortest Ge–Ge distance is 3.73 Å.", "Formation energy: −0.205 eV per atom, from fcc Pt (space group Fm-3m) and Ge (space group Fd-3m).", "Magnetism: no moments. No lower state came from starting with parallel spins.", "Band gap (vdW-DF2): none, so it is a metal. Its electrons could fill whole bands, but these overlap the next by at least 1.05 eV. The density of states at the Fermi level, averaged over about 0.1 eV, is 0.26 per eV per atom."]}, "run_times": {"this_calculation": ["VASP, vdW-DF2 single point, 4 runs (9 atoms): from 43 s (225 k-points, light settings) to 2.4 min (396 k-points) on 16 vCPUs, summing to 5.6 min.", "The learned potential PET-OMat, finite-difference Hessian to precondition DFT's relaxation, 2 runs (9 atoms): 8 to 12 s each on 4 vCPUs (AMD EPYC).", "VASP, vdW-DF2 relaxation, 2 runs (9 atoms): 4.8 min (396 k-points, 3 steps) and 7.5 min (200 k-points, 6 steps) on 16 vCPUs.", "VASP, vdW-DF2 single point with band energies (9 atoms, 396 k-points, bands at 88 k-points): 2.5 min on 16 vCPUs (AMD EPYC).", "Together these used 5.5 vCPU-hours."]}}